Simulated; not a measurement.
{"formula": "MgRh2Cu", "space_group": "C2/m", "property": "plasma frequency and Fermi velocity", "method": {"name": "r²SCAN", "program": "The DFT code and BoltzTraP2 26.3.1", "known_error": "In our tests on 28 metals, its plasma frequencies missed the measured ones by 13% in the median and were mostly too high, most of all in the magnets Fe and FeSn, at 1.7 and 2.6 times the measured."}, "notes": ["BoltzTraP2 interpolated the bands from 1031 irreducible k-points. The sums over the Fermi surface are at 300 K, without spin–orbit coupling. The plasma frequency is Drude's, unscreened. All electrons are taken to have one mean free path λ, which isn't calculated. Correlations that make electrons heavier are left out."], "structure": {"cell": {"a": 8.671, "b": 2.756, "c": 4.723, "beta": 100.93}, "sites": [["Mg", "2a", 0, 0, 0], ["Rh", "4i", 0.2458, 0, 0.7379], ["Cu", "2d", 0, 0.5, 0.5]], "relaxed_in": "r²SCAN", "starting_structure": "a calculated one from the Alexandria database"}, "values": {"plasma_frequency_eV": 5.29, "rms_fermi_velocity_1e5_m_per_s": 4.69, "resistivity_times_mean_free_path_1e-16_ohm_m2": 9.33, "lowest_plasma_frequency_eV": 3.29, "highest_plasma_frequency_eV": 6.48, "resistivity_times_mean_free_path_along_best_axis_1e-16_ohm_m2": 6.65, "resistivity_times_mean_free_path_along_worst_axis_1e-16_ohm_m2": 18.0}, "ground_state": {"method": "r²SCAN", "program": "dft", "energy_above_hull_meV_per_atom": 91, "magnetic_order": "none"}, "notes_on_the_results": {"notes": ["The plasma frequency is 6.48 eV along b, 5.57 along c and 3.29 normal to the bc plane, with a root mean square of 5.29. On their own k-mesh, these sums have 0.67 states per eV and atom at the Fermi level.", "The resistivity times λ is 6.65 × 10⁻¹⁶ Ω m² along b, 8.67 along c and 18.0 normal to the bc plane, with a harmonic mean of 9.33."]}, "run_times": {"this_property": ["r²SCAN single point with band energies, 2 runs (4 atoms, 784 k-points): 19 s (bands at 396 k-points) and 21 s (bands at 320 k-points) on 4 vCPUs (AMD EPYC).", "r²SCAN single point with band energies (4 atoms, 784 k-points, bands at 1,031 k-points): 6 s on 16 vCPUs (AMD EPYC).", "BoltzTraP2, band interpolation and Boltzmann transport, 2 runs (4 atoms, 7 bands): 17 s (396 irreducible k-points) and 19 s (1,031 irreducible k-points) on 4 vCPUs (AMD EPYC).", "Together these used 6.7 vCPU-minutes."]}}